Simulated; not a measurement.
{"formula": "Ba5As9", "space_group": "Fdd2", "property": "relaxed structure and formation energy", "method": {"name": "r²SCAN+rVV10", "program": "dft"}, "notes": ["A learned potential took the relaxation's first steps, and DFT finished it. No distortion of lower symmetry was looked for, except any that an order of spins or orbitals brings, so the crystal may be unstable against one.", "The hull is built from a list of measured and predicted phases of these elements, in the same method. Most of those were relaxed by a learned potential and then loosely by DFT, which in a few left the potential's cell as it was.", "The states at the Fermi level are averaged over about 0.1 eV.", "A label such as Ba1 counts that element's sites, in the structure's order.", "The formation energy is relative to bcc Ba and grey As.", "Our list of phases has no other structure of this formula, so none was compared."], "structure": {"cell": {"a": 16.447, "b": 19.548, "c": 10.535}, "sites": [["Ba", "8a", 0, 0, 0], ["Ba", "16b", 0.0152, 0.1078, 0.3683], ["Ba", "16b", 0.0152, 0.1874, 0.775], ["As", "8a", 0, 0, 0.6101], ["As", "16b", 0.043, 0.3301, 0.5999], ["As", "16b", 0.1025, 0.1721, 0.0658], ["As", "16b", 0.1092, 0.237, 0.4913], ["As", "16b", 0.117, 0.0353, 0.7356]], "relaxed_in": "r²SCAN+rVV10", "before_relaxation": {"source": "a guess, made by putting other elements into another crystal's structure, and relaxing or resizing it with learned potentials", "space_group": "Fdd2", "cell": {"a": 16.451, "b": 19.827, "c": 10.747}, "sites": [["Ba", "8a", 0, 0, 0], ["Ba", "16b", 0.0166, 0.1088, 0.3635], ["Ba", "16b", 0.0194, 0.1876, 0.7781], ["As", "8a", 0, 0, 0.5983], ["As", "16b", 0.0393, 0.327, 0.5975], ["As", "16b", 0.1069, 0.1748, 0.0634], ["As", "16b", 0.1092, 0.2374, 0.4916], ["As", "16b", 0.114, 0.0352, 0.7274]]}}, "values": {"formation_energy_eV_per_atom": -1.032, "energy_above_hull_meV_per_atom": 15, "cohesive_energy_eV_per_atom": 3.79, "band_gap_eV": 0.0, "states_at_fermi_level_per_eV_per_atom": 0.22, "unenhanced_sommerfeld_coefficient_mJ_per_K2_per_mol_of_atoms": 0.53, "density_g_per_cm3": 5.34, "volume_Å3_per_atom": 30.24, "magnetic_order": "none", "dimensions_of_bonding": 3, "is_polar": true, "nearest_neighbours_Å": {"As–As": 2.41, "Ba–As": 3.21}, "neighbours": {"Ba1": "10 As at 3.45 to 3.83 Å [1 more As at 4.11 Å]", "Ba2": "8 As at 3.21 to 3.71 Å [1 more As at 4.45 Å]", "Ba3": "12 As at 3.37 to 4.15 Å and 1 Ba at 4.15 Å [1 more As at 4.88 Å]", "As1": "2 As at 2.43 Å (114° apart) and 7 Ba (2 at 3.32 and 5 at 4.06 to 4.15 Å)", "As2 and As3": "2 As at 2.41 to 2.42 Å (106 to 111° apart) and 5 Ba at 3.21 to 3.83 Å", "As4": "1 As at 2.41 Å and 6 Ba at 3.23 to 3.50 Å", "As5": "2 As at 2.42 and 2.43 Å (95° apart) and 5 Ba (4 at 3.44 to 3.51 and 1 at 3.94 Å)"}, "lowest_mixture_of_other_formulas": [{"formula": "BaAs2", "space_group": "Pc", "share_of_atoms": 0.75, "formation_energy_eV_per_atom": -0.992, "structure_is_from": "the Materials Project"}, {"formula": "Ba3As4", "space_group": "Fdd2", "share_of_atoms": 0.25, "formation_energy_eV_per_atom": -1.213, "structure_is_by_analogy": true}], "energy_above_that_mixture_meV_per_atom": 15}, "notes_on_the_results": {"notes": ["Through its 10 As, Ba1 shares faces with 8 Ba, edges with 4 Ba, and corners with 8 Ba. Through its 8 As, Ba2 shares faces with 8 Ba, edges with 3 Ba, and corners with 5 Ba. Through its 12 As, Ba3 shares faces with 11 Ba, edges with 5 Ba, and corners with 7 Ba.", "The relaxed crystal is itself among the listed phases, one built by analogy with a form of Ba₅P₉.", "No moments survive from a start with parallel spins."], "on_the_method": {"known_error": "On compounds with a large volume per atom in our tests, it missed measured formation enthalpies by 0.06 eV per atom and volumes by 1.7% on average. Its competing phases and elements may have used any of our builds. Put on one zero, their energies agreed within 0.13 meV per atom in nine of ten, but about one magnetic run in fifty ended in another state."}}, "run_times": {"relaxation_and_ground_state": ["The learned potential PET-MAD, first guess at the structure, which DFT may not use (28 atoms): 17 s on 4 vCPUs (AMD EPYC).", "r²SCAN+rVV10 single point, 4 runs (28 atoms): from 14 s (45 k-points, light settings) to 38 s (5×5×5 k-mesh) on 16 vCPUs (AMD EPYC), summing to 1.7 min.", "r²SCAN+rVV10 relaxation (28 atoms, 45 k-points, 6 steps): 43 s on 16 vCPUs (AMD EPYC).", "r²SCAN+rVV10 single point with band energies (28 atoms, 63 k-points, bands at 57 k-points): 64 s on 16 vCPUs (AMD EPYC).", "Together these used 57 vCPU-minutes."]}}